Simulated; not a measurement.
{"material": "amorphous Sn₀.₇Si₀.₃O₂ on GaN", "family": "amorphous insulators on GaN and silicon carbide", "design": {"channel": "GaN", "host": "Sn", "guest": "Si", "share": 0.3, "nitrogen": 0}, "what": "one cell of amorphous Sn₀.₇Si₀.₃O₂", "formula": "Sn26O74Si11", "method": "Quenched from the melt with the learned potential PET-MAD, which also gave the vibrations, and relaxed with its cell in r²SCAN (our DFT code). The gap with vibrations is from one snapshot, so its difference from the gap at rest is noisy. A gap is at Γ. It passes over one filled level for every 20 anions, and up to as many empty ones that are spread over fewer than ten atoms. The optical permittivity is from r²SCAN in VASP.", "check_against_measurements": {"summary": "Barriers for holes were compared with 18 photoemission values from three groups, mostly of simple oxides on GaN. A change of insulator within one group's values was 0.63 eV off, against 1.03 eV for predicting no change, but among the metal oxides alone it was hardly better than predicting no change. Barriers for electrons failed the same check (1.6 eV off, no better than no change), and oxynitrides, the interface's own dipole and the other properties are unchecked.", "properties": {"barrier for holes": {"bar": "missed, with an error in a change of 0.63 eV, where 0.5 was allowed and predicting no change gives 1.03", "least_change_taken_as_resolved": "0.65 eV"}}, "failed": {"barrier for electrons": "an error in a change of 1.63 eV, against a bar of 0.50 and 1.60 for predicting no change"}}, "known_limit": "Against 12 measured cases on GaN and SiC, ten of this method's conduction edges were within about 0.8 eV, as often high as low. MgO's was about 3 eV too low, and that of an oxide of Al and Ti 1.5 eV too high. So a change in the barrier for electrons between insulators was no better than predicting none.", "caveats": ["By our own rule, a cell is partly crystallised if its cations' strongest Bragg peak is over half a perfect crystal's. Glassy ones have 0.15 to 0.4 of it, and some lie between.", "The hybrid's gaps of these glasses can miss those of real films by about 2 eV either way. Silica's is 9.9 eV against a measured 8.9 (Afanas'ev and Stesmans, 2000), and MgO's barriers on GaN are 2.3 eV for holes and 0.1 for electrons, against a measured 1.2 and 2.8 (Supardan and colleagues, 2019)."], "quench_ps": 14.4, "partly_crystallised": false, "density_g_cm3": 4.71, "optical_permittivity_zz": 3.215, "gap_ev": {"r2scan": 2.113, "hse06": 3.186, "dielectric_dependent_pbe0": 4.523, "dielectric_dependent_pbe0_with_vibrations": 4.046}, "cations": {"Si": {"anions_around": 4.0, "median_bond_angstrom": 1.618}, "Sn": {"anions_around": 5.346, "median_bond_angstrom": 2.035}}, "largest_force_left_ev_angstrom": 0.044, "structure_from_learned_potential": {"lattice_angstrom": [[11.782, 0.0, 0.0], [0.0, 11.782, 0.0], [0.0, 0.0, 11.782]], "sites_fractional": [["O", 0.2031, 0.4147, 0.9851], ["Si", 0.7096, 0.415, 0.4758], ["O", 0.8862, 0.885, 0.721], ["O", 0.7471, 0.4787, 0.3625], ["Si", 0.8156, 0.9295, 0.8296], ["O", 0.6916, 0.2625, 0.8309], ["Si", 0.3093, 0.1471, 0.3009], ["O", 0.1466, 0.045, 0.9995], ["O", 0.1233, 0.421, 0.4216], ["Sn", 0.6881, 0.0224, 0.3484], ["O", 0.5795, 0.0846, 0.4811], ["O", 0.6067, 0.081, 0.2176], ["O", 0.247, 0.67, 0.2171], ["Sn", 0.4389, 0.9697, 0.4906], ["O", 0.0707, 0.8115, 0.897], ["O", 0.2816, 0.3644, 0.6519], ["O", 0.0228, 0.5544, 0.9154], ["Sn", 0.7726, 0.3929, 0.896], ["Si", 0.1589, 0.7741, 0.2165], ["O", 0.4321, 0.5283, 0.033], ["O", 0.0323, 0.4788, 0.5948], ["Si", 0.9434, 0.7844, 0.6451], ["Sn", 0.4556, 0.4185, 0.6295], ["O", 0.4709, 0.6187, 0.2179], ["Sn", 0.2624, 0.5502, 0.0977], ["O", 0.2937, 0.2234, 0.8531], ["O", 0.9041, 0.3298, 0.9671], ["O", 0.5419, 0.9078, 0.3668], ["Si", 0.0237, 0.2165, 0.7187], ["Sn", 0.8858, 0.2066, 0.2206], ["O", 0.1072, 0.1048, 0.7506], ["O", 0.6432, 0.2942, 0.4497], ["O", 0.657, 0.7065, 0.701], ["O", 0.1742, 0.5298, 0.7522], ["O", 0.032, 0.2303, 0.584], ["Sn", 0.2975, 0.1102, 0.74], ["O", 0.8959, 0.1927, 0.7601], ["Sn", 0.3747, 0.8483, 0.7127], ["O", 0.2255, 0.6335, 0.4879], ["Sn", 0.5441, 0.7497, 0.3059], ["O", 0.655, 0.4431, 0.005], ["Sn", 0.9211, 0.9529, 0.0946], ["Sn", 0.1003, 0.967, 0.8624], ["O", 0.0693, 0.3308, 0.7853], ["O", 0.8211, 0.3865, 0.5497], ["O", 0.6942, 0.6275, 0.1684], ["O", 0.3008, 0.4359, 0.2269], ["Sn", 0.8814, 0.6808, 0.1703], ["Sn", 0.7215, 0.4624, 0.1971], ["O", 0.8544, 0.7457, 0.5483], ["O", 0.4401, 0.5817, 0.6585], ["O", 0.0368, 0.28, 0.1386], ["O", 0.9207, 0.9696, 0.9178], ["Sn", 0.0213, 0.4252, 0.0355], ["O", 0.7876, 0.8908, 0.377], ["O", 0.6691, 0.7132, 0.4322], ["O", 0.3312, 0.0547, 0.3991], ["O", 0.2144, 0.8764, 0.1403], ["O", 0.3706, 0.434, 0.4729], ["O", 0.8369, 0.0928, 0.1092], ["O", 0.1393, 0.8205, 0.3449], ["O", 0.7253, 0.8364, 0.8703], ["O", 0.4199, 0.034, 0.6585], ["Sn", 0.2072, 0.487, 0.5551], ["O", 0.5505, 0.8076, 0.147], ["O", 0.2669, 0.9588, 0.8063], ["Sn", 0.4268, 0.4949, 0.3264], ["Sn", 0.2419, 0.3826, 0.8221], ["Sn", 0.1774, 0.7884, 0.5024], ["O", 0.2921, 0.8956, 0.5559], ["O", 0.6141, 0.4861, 0.5512], ["O", 0.9599, 0.3206, 0.327], ["O", 0.8219, 0.4867, 0.771], ["O", 0.8217, 0.8226, 0.1043], ["O", 0.8774, 0.5142, 0.1237], ["Si", 0.6079, 0.2038, 0.5481], ["Sn", 0.9734, 0.3557, 0.4893], ["Sn", 0.9861, 0.5079, 0.7533], ["Sn", 0.5511, 0.6594, 0.0681], ["O", 0.9914, 0.6784, 0.7205], ["O", 0.4993, 0.8293, 0.8237], ["O", 0.4185, 0.2281, 0.2866], ["O", 0.5558, 0.4087, 0.2408], ["O", 0.0499, 0.8482, 0.5878], ["O", 0.7387, 0.2955, 0.1802], ["O", 0.4937, 0.8282, 0.5846], ["O", 0.4669, 0.6454, 0.4225], ["O", 0.4981, 0.2477, 0.0429], ["O", 0.0465, 0.0131, 0.1898], ["Sn", 0.156, 0.6784, 0.8456], ["Si", 0.7599, 0.1688, 0.7561], ["Si", 0.8009, 0.7621, 0.4228], ["Sn", 0.5609, 0.2377, 0.1993], ["O", 0.1999, 0.2216, 0.3369], ["O", 0.8173, 0.1295, 0.356], ["O", 0.0366, 0.7481, 0.1535], ["O", 0.7422, 0.042, 0.803], ["O", 0.8747, 0.6875, 0.3361], ["O", 0.7151, 0.1737, 0.6274], ["Sn", 0.1367, 0.3565, 0.2646], ["Si", 0.1738, 0.0068, 0.1295], ["O", 0.2584, 0.6602, 0.9724], ["O", 0.5045, 0.2579, 0.6212], ["Si", 0.6188, 0.7587, 0.8219], ["O", 0.4245, 0.4069, 0.8155], ["Sn", 0.4962, 0.3897, 0.9645], ["Sn", 0.5606, 0.6634, 0.57], ["O", 0.1029, 0.4978, 0.1648], ["O", 0.2455, 0.7435, 0.717], ["O", 0.6058, 0.6551, 0.913], ["O", 0.2714, 0.0867, 0.1813]]}, "structure_after_r2scan": {"lattice_angstrom": [[11.291, -0.513, 0.05], [-0.513, 12.173, -0.007], [0.05, -0.007, 11.769]], "sites_fractional": [["O", 0.2076, 0.4328, 0.9832], ["Si", 0.7041, 0.4232, 0.4638], ["O", 0.9155, 0.887, 0.7087], ["O", 0.6593, 0.4613, 0.3368], ["Si", 0.8266, 0.9164, 0.8106], ["O", 0.6905, 0.2166, 0.8412], ["Si", 0.3143, 0.1565, 0.3058], ["O", 0.1181, 0.0189, 0.0165], ["O", 0.1388, 0.4243, 0.4242], ["Sn", 0.6585, 0.0123, 0.3333], ["O", 0.5772, 0.0885, 0.4786], ["O", 0.5855, 0.0653, 0.194], ["O", 0.2906, 0.6886, 0.2288], ["Sn", 0.4243, 0.9838, 0.4998], ["O", 0.0877, 0.8014, 0.8687], ["O", 0.2867, 0.3692, 0.6492], ["O", 0.0171, 0.5601, 0.9141], ["Sn", 0.7798, 0.3572, 0.8748], ["Si", 0.187, 0.7774, 0.2266], ["O", 0.4381, 0.53, 0.038], ["O", 0.0557, 0.4519, 0.6169], ["Si", 0.9276, 0.7816, 0.6197], ["Sn", 0.4691, 0.4142, 0.6226], ["O", 0.4868, 0.5944, 0.2529], ["Sn", 0.2781, 0.5513, 0.1139], ["O", 0.3055, 0.2467, 0.8638], ["O", 0.8957, 0.3361, 0.9866], ["O", 0.498, 0.9132, 0.3635], ["Si", 0.0311, 0.2111, 0.7236], ["Sn", 0.8856, 0.2051, 0.2174], ["O", 0.1183, 0.1043, 0.7476], ["O", 0.6661, 0.2907, 0.457], ["O", 0.6004, 0.6992, 0.7137], ["O", 0.1866, 0.5433, 0.7647], ["O", 0.0171, 0.2259, 0.5888], ["Sn", 0.3084, 0.1334, 0.7547], ["O", 0.902, 0.1738, 0.7779], ["Sn", 0.3937, 0.893, 0.7405], ["O", 0.155, 0.6316, 0.5317], ["Sn", 0.4577, 0.7498, 0.3132], ["O", 0.6733, 0.4356, 0.9759], ["Sn", 0.9364, 0.9654, 0.0885], ["Sn", 0.1015, 0.9598, 0.8562], ["O", 0.0833, 0.3155, 0.7972], ["O", 0.8442, 0.4446, 0.4808], ["O", 0.7117, 0.6148, 0.1382], ["O", 0.3093, 0.4246, 0.2212], ["Sn", 0.8859, 0.6833, 0.1859], ["Sn", 0.7265, 0.4527, 0.1638], ["O", 0.8048, 0.7704, 0.547], ["O", 0.4022, 0.5657, 0.6198], ["O", 0.0382, 0.2896, 0.1381], ["O", 0.9261, 0.9638, 0.9062], ["Sn", 0.0272, 0.4373, 0.0372], ["O", 0.7474, 0.8831, 0.3581], ["O", 0.6082, 0.7143, 0.4359], ["O", 0.3315, 0.0842, 0.4165], ["O", 0.224, 0.8753, 0.1349], ["O", 0.3968, 0.4235, 0.4576], ["O", 0.8516, 0.095, 0.096], ["O", 0.2043, 0.8389, 0.3478], ["O", 0.7441, 0.8135, 0.8548], ["O", 0.4277, 0.0568, 0.6732], ["Sn", 0.234, 0.4992, 0.5532], ["O", 0.5314, 0.7977, 0.1669], ["O", 0.2806, 0.9856, 0.8346], ["Sn", 0.4653, 0.4333, 0.3045], ["Sn", 0.2467, 0.3943, 0.8194], ["Sn", 0.1971, 0.7846, 0.5042], ["O", 0.2802, 0.9118, 0.5843], ["O", 0.6272, 0.4772, 0.5634], ["O", 0.9678, 0.3008, 0.3388], ["O", 0.8371, 0.4364, 0.7418], ["O", 0.8583, 0.8177, 0.1006], ["O", 0.8956, 0.5159, 0.1474], ["Si", 0.616, 0.2023, 0.5508], ["Sn", 0.9809, 0.3558, 0.497], ["Sn", 0.989, 0.5301, 0.7449], ["Sn", 0.5561, 0.6602, 0.0904], ["O", 0.9451, 0.6727, 0.6932], ["O", 0.5189, 0.8622, 0.8478], ["O", 0.4376, 0.2407, 0.2803], ["O", 0.5509, 0.392, 0.1578], ["O", 0.0372, 0.8244, 0.5413], ["O", 0.7393, 0.288, 0.1776], ["O", 0.5045, 0.8718, 0.6041], ["O", 0.3732, 0.7249, 0.4614], ["O", 0.4949, 0.2364, 0.0074], ["O", 0.0535, 0.9964, 0.2151], ["Sn", 0.1937, 0.6816, 0.8618], ["Si", 0.762, 0.1411, 0.7553], ["Si", 0.7506, 0.7652, 0.4197], ["Sn", 0.5632, 0.2158, 0.1586], ["O", 0.204, 0.2259, 0.3288], ["O", 0.8004, 0.1165, 0.3387], ["O", 0.0586, 0.7172, 0.2007], ["O", 0.7409, 0.0109, 0.7776], ["O", 0.8265, 0.6865, 0.3425], ["O", 0.726, 0.172, 0.6283], ["Sn", 0.1394, 0.3567, 0.2684], ["Si", 0.1788, 0.9974, 0.1445], ["O", 0.2649, 0.6746, 0.0081], ["O", 0.5114, 0.2567, 0.6228], ["Si", 0.6066, 0.764, 0.8339], ["O", 0.4412, 0.4287, 0.8125], ["Sn", 0.4968, 0.3938, 0.9688], ["Sn", 0.504, 0.7052, 0.5787], ["O", 0.1149, 0.5009, 0.1746], ["O", 0.3038, 0.7483, 0.7435], ["O", 0.5836, 0.6716, 0.9297], ["O", 0.2852, 0.0838, 0.1885]]}, "run_times": ["r²SCAN and HSE06 on the channel's crystal in our DFT code (4 atoms): 11 s on 16 vCPUs (Intel Xeon).", "melt, quench and vibrations of the glass with PET-MAD, 6 runs (111 atoms): 2,125 to 2,832 s each on 4 vCPUs (AMD EPYC).", "r²SCAN relaxation of the glass in our DFT code, 6 runs (111 atoms): 274 to 1,076 s each on 16 vCPUs (AMD EPYC, Intel Xeon).", "levels of the glass in our DFT code, once with HSE06 and twice with dielectric-dependent PBE0, 6 runs (111 atoms): 330 to 627 s each on 16 vCPUs (AMD EPYC, Intel Xeon).", "melt and quench of the insulator on the channel with PET-MAD, 10 runs (297 atoms): 1,332 to 1,778 s each on 16 vCPUs (AMD EPYC).", "r²SCAN relaxation of the stack in our DFT code, 10 runs (387 atoms): 446 to 1,909 s each on 16 vCPUs (AMD EPYC, Intel Xeon)."]}